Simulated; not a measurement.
{"material": "amorphous Al₅₈B₂₃Si₁₉ oxide", "nominal_atomic_percent": {"Al": 22.35, "B": 8.86, "O": 61.46, "Si": 7.32}, "how_its_cells_were_made": "The learned potential PET-MAD-S 1.6 cooled 6 melts of about 101 atoms (starting temperature 3600 to 4000 K) at 100 to 110 K/ps, with its pressure corrected to DFT's, to 45% of their starting temperature, and then to 300 K in a few ps. VASP, in r²SCAN+rVV10 without spin, then relaxed each glass's atoms and volume at 0 K. Springs kept the hot anions from pairing. So fast a quench leaves more disorder than a real glass has, and the composition may really crystallise or unmix.", "cell": "Number 4 of 6. One cell's values scatter about the glass's.", "atoms_in_the_cell": {"Al": 23, "B": 9, "O": 64, "Si": 8}, "structure": {"method": "A learned potential's quench, last relaxed in r²SCAN+rVV10 by our DFT code.", "cubic_cell_side_angstrom": 10.769, "positions_angstrom": {"Al": [[9.16, 7.65, 6.63], [0.54, 6.24, 7.72], [5.14, 7.94, 0.75], [1.69, 4.77, 10.0], [5.06, 5.3, 6.27], [5.43, 3.51, 2.34], [8.67, 2.31, 1.99], [4.04, 2.82, 7.56], [9.9, 3.46, 8.9], [4.07, 8.76, 3.72], [5.1, 0.15, 10.16], [5.05, 10.2, 5.7], [2.91, 10.38, 0.94], [2.28, 4.32, 5.24], [1.73, 1.44, 9.51], [8.27, 10.17, 6.76], [1.0, 7.09, 5.06], [5.78, 4.9, 8.76], [9.7, 0.91, 10.49], [1.8, 8.93, 9.23], [7.01, 7.93, 5.08], [3.96, 2.66, 10.52], [8.13, 5.15, 6.69]], "B": [[9.39, 1.37, 4.07], [9.0, 2.23, 6.53], [1.77, 8.8, 3.14], [8.89, 3.75, 4.33], [6.0, 0.62, 7.66], [0.83, 1.84, 1.32], [8.07, 4.82, 10.59], [6.88, 1.96, 0.51], [10.37, 7.75, 2.83]], "O": [[4.57, 3.64, 9.07], [8.9, 8.96, 7.92], [3.78, 4.02, 6.27], [3.66, 10.45, 6.65], [7.5, 6.86, 6.38], [8.4, 9.0, 5.47], [7.07, 7.14, 3.58], [8.43, 4.74, 5.03], [2.63, 4.59, 3.52], [10.62, 6.82, 3.78], [4.73, 9.63, 0.47], [2.31, 8.1, 4.26], [4.65, 10.57, 4.02], [8.02, 1.26, 0.3], [8.81, 3.73, 10.22], [10.65, 1.89, 9.31], [2.13, 9.12, 0.09], [2.8, 9.5, 2.58], [6.95, 2.84, 1.56], [8.48, 5.57, 0.89], [1.12, 3.02, 5.4], [10.69, 1.06, 3.97], [9.19, 3.59, 3.05], [1.18, 0.39, 6.01], [5.67, 1.79, 10.7], [1.43, 0.87, 0.55], [3.17, 8.32, 8.33], [2.25, 3.1, 10.05], [1.59, 10.57, 8.52], [1.43, 2.79, 2.05], [9.51, 6.03, 7.41], [2.34, 5.99, 8.89], [3.8, 0.95, 1.77], [1.54, 5.72, 6.06], [9.01, 3.35, 7.32], [0.35, 7.91, 8.95], [8.84, 7.59, 10.16], [6.54, 10.65, 6.54], [5.37, 1.74, 7.32], [6.83, 7.77, 0.93], [10.22, 1.79, 1.22], [4.69, 7.55, 2.55], [0.52, 8.82, 2.7], [6.94, 5.15, 9.92], [4.45, 6.89, 10.3], [3.91, 3.59, 1.33], [3.54, 0.95, 9.94], [0.16, 7.77, 6.41], [9.04, 2.41, 5.11], [2.62, 1.35, 4.1], [4.76, 6.16, 7.86], [6.16, 10.73, 8.82], [5.31, 8.56, 5.14], [5.01, 5.97, 4.72], [9.89, 10.04, 10.1], [6.46, 4.55, 7.12], [9.32, 7.8, 1.98], [5.01, 2.41, 3.61], [5.84, 5.14, 2.37], [8.44, 1.05, 3.22], [1.82, 5.17, 0.93], [2.55, 1.88, 7.71], [0.32, 4.73, 8.87], [8.96, 0.97, 6.97]], "Si": [[8.3, 7.19, 0.89], [4.02, 1.17, 3.32], [2.4, 4.12, 2.0], [1.22, 1.53, 4.85], [3.69, 6.92, 8.88], [2.31, 0.34, 7.15], [5.7, 6.39, 3.3], [9.69, 8.65, 9.36]]}}, "density": {"method": "The volume that VASP's r²SCAN+rVV10 gave after the learned potential's quench.", "known_error": "It was 4% from the measured density (root mean square) in 45 oxide glasses and dense films.", "g_per_cm3": 2.61}, "thermal_conductivity": {"method": "Calculated by the harmonic theory of Allen and Feldman, in r²SCAN+rVV10 without spin, by our plane-wave PAW DFT code. That relaxed the cell's atoms again at its volume, to 0.003 eV/Å, and found its force constants by perturbation theory, at 500 eV and Γ. They were interpolated to 4×4×4 wavevectors, with the long-ranged forces of the Born charges. A mode's diffusivity sums its couplings to the others by the heat flux, and we gave that sum's delta function a Gaussian's standard deviation of 1.5 meV, which is four spacings of the lower half of the modes. The modes have Bose–Einstein statistics, and the structure is frozen at every temperature. Anharmonicity, the long free paths of sound waves, any electrons' heat and a film's interfaces are left out.", "known_error": "It usually reads low, and it failed its check on films. For about 55 bulk oxide glasses at room temperature, it gave a median 0.8 of the measured value, and 0.65 to 1.1 for eight in ten. About a quarter of those were measured as diffusivities, which we multiplied by our own heat capacities. For 19 oxide and nitride films the median was 0.8 too, but that range was 0.5 to 1.6, and it predicted the changes between one laboratory's films no better than assuming none. In–Zn and In–Ga–Zn oxides read 0.45 to 0.75, and no oxide of Hf or Zr could be checked. Other temperatures are nearly unchecked, and the cold values can be much lower still, as Si₃N₄'s was at 100 K.", "at_300_k_w_per_m_k": 1.01, "along_x_y_and_z_at_300_k_w_per_m_k": [1.04, 0.936, 1.04], "by_temperature_w_per_m_k": {"100 K": 0.443, "150 K": 0.652, "200 K": 0.807, "250 K": 0.921, "300 K": 1.01, "400 K": 1.12, "500 K": 1.18, "600 K": 1.23}}, "dielectric_response": {"method": "Perturbation theory in r²SCAN+rVV10 by our DFT code, on a shifted 2×2×2 mesh, with the ions' part from the harmonic modes at Γ. One soft mode can dominate that part in a cell.", "known_error": "These weren't themselves checked against measurements. In 356 oxide cells both constants were a median 2% above those of a method in VASP, whose static constant erred by about 25% against measured oxides. That one was 1.6 to 1.8 times too high for five of nine films with much La or Zr, and only 0.4 to 0.6 of the four highest measured constants, those of Nb₂O₅, SrTa₂O₆, LaLuO₃ and a bismuth borate.", "electronic_dielectric_constant": 2.48, "static_dielectric_constant": 5.63, "mean_born_charges_e": {"Al": 2.74, "B": 2.15, "O": -1.68, "Si": 3.19}}, "run_times": ["r²SCAN+rVV10 relaxation, perturbation theory with a field and Allen–Feldman sums in our DFT code (104 atoms): 373 s on 16 vCPUs (AMD EPYC)."]}